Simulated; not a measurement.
{"formula": "Ba2SmSbO6", "space_group": "Fm-3m", "property": "large polarons", "method": {"name": "r²SCAN, by Fröhlich's model and Feynman's solution of it, from the band masses, the Born charges and the vibrations at Γ", "program": "our DFT code", "known_error": "In our tests on six simple semiconductors and halides, the electrons' coupling lay within 20% of the value that follows from measurements in five (listed by Devreese, arXiv:cond-mat/0004497) and was half of it in CuCl (whose measured phonon we took from memory), and holes, edges of d or f bands and compounds of Pb, Bi or Po weren't tested; none of those tests used our PAW files with 4f in the core."}, "notes": ["Spin–orbit coupling is left out. Where an edge is made of the levels of Sb, other than s levels, it can change that carrier's mass severalfold, and the other values change with the mass.", "With 4f held in the core, the band edges are those of the other electrons, and the real crystal may have a 4f level between them.", "Masses are in electron masses, at the polar phonons' energy from each band edge, and α is the Fröhlich coupling. The model leaves out short-range forces, which can trap a carrier whatever its α.", "The remaining notes are on the crystal's structure and ground state.", "Sm is calculated as trivalent, with its 4f electrons held in the core, so their moment and levels are left out. Its PAW file is pslibrary's, regenerated with an added f projector that was set by agreement with VASP.", "Sm's empty 4f level may really lie below the conduction band, and narrow the gap.", "The gap in r²SCAN is usually too narrow, unless a real 4f level lies inside it.", "The ground state's values with spin–orbit coupling are our DFT code's without it, plus the changes that VASP finds in r²SCAN, since our DFT code can't add it with our PAW files that hold 4f electrons in the core."], "caution": "Some of these results are doubtful; see the notes after them.", "values": {"electron_frohlich_coupling": null, "electron_polaron_binding_meV": null, "electron_polaron_mass_m_e": null, "hole_frohlich_coupling": null, "hole_polaron_binding_meV": null, "hole_polaron_mass_m_e": null, "mean_longitudinal_polar_phonon_meV": null}, "structure": {"cell": {"a": 8.537}, "sites": [["Ba", "8c", 0.25, 0.25, 0.25], ["Sm", "4a", 0, 0, 0], ["Sb", "4b", 0.5, 0.5, 0.5], ["O", "24e", 0.267, 0, 0]], "relaxed_in": "r²SCAN", "starting_structure": "a measured one from the Crystallography Open Database"}, "ground_state": {"method": "r²SCAN", "program": "our DFT code", "energy_above_hull_meV_per_atom": 0, "magnetic_order_without_4f_moments": "none"}, "notes_on_the_results": {"notes": ["A vibration at Γ is imaginary, at 76i cm⁻¹, so the crystal would distort. That vibration's kinetic energy is 100% O.", "ε∞ is 3.99. What follows is for the undistorted crystal, and leaves out any vibration that stays imaginary with the long wave's own field. By the others, 1/ε∞ − 1/ε₀, as a mean over directions, is 0.212. The longitudinal polar modes that screen most lie between 30 and 89 meV. Of all this, only ε∞ counts as a value.", "Electrons, at Γ: the conductivity mass is 0.40, and α uses ⟨√m⟩² = 0.40. Summed over the polar modes, α is 2.26, and with a mean phonon of 52 meV the length √(ħ/2mω) is 13.6 Å. The polaron is bound by 120 meV, and its mass is 0.62. None of these numbers for the electrons counts as a value, since the crystal would distort.", "Holes, at Γ: the conductivity mass is 2.1, and α uses ⟨√m⟩² = 2.2, over 3 bands. Summed over the polar modes, α is 5.32, and with a mean phonon of 52 meV the length √(ħ/2mω) is 5.8 Å. The polaron is bound by 297 meV, and its mass is 12. With the band's anisotropy, the coupling is taken to add to the polaron's mass as α = 5.70 would in a round band. The bands' mixing, which is left out, would make the polaron heavier. By direction and band, the masses run from about 1.1 to 16 or more, so one mass stands for them only roughly. The polaron's mass is unsure, since at so strong a coupling it rises steeply with any error in α, and the carrier may trap itself. None of these numbers for the holes counts as a value, since the crystal would distort."]}, "run_times": {"this_property": ["Our DFT code, r²SCAN DFPT Γ-point phonons, permittivity and Born charges with their ground state (10 atoms, 4×4×4 k-mesh, 4×4×4 k-mesh for the field's response in a reduced basis, 8×8×8 k-mesh for the sum of the electric susceptibility): 2.4 min on 4 vCPUs (AMD EPYC).", "Our DFT code, r²SCAN single point with band energies, 3 runs (10 atoms, 4×4×4 k-mesh): from 7 s (bands at 9 k-points) to 11 s (bands at 49 k-points) on 4 vCPUs (AMD EPYC), summing to 25 s.", "Together these used 11 vCPU-minutes."]}}